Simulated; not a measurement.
{"formula": "La4PdAl12", "space_group": "Im-3m", "property": "electric field gradients and quadrupole couplings", "method": {"name": "r²SCAN", "program": "dft", "known_error": "In our tests on 74 crystals, 83 quadrupole couplings of various elements lay typically 10% from the measured ones, and within 25% four times in five, though small ones can be far off."}, "notes": ["The gradients are for atoms at rest. Vzz is the tensor's principal value of largest size. A coupling is the size of eQVzz/h, for the isotope's tabulated quadrupole moment Q (Stone, IAEA, INDC(NDS)-0833, 2021). A site's number counts its element's sites in the structure's order."], "caution": "Some of these results are doubtful; see the notes after them.", "values": {"sites": {"La": {"Vzz_1e21_V_per_m2": 5.21, "asymmetry": 0.0, "isotope": "139La", "quadrupole_coupling_size_MHz": 26.0, "highest_NQR_line_MHz": 5.56}, "Pd": {"Vzz_1e21_V_per_m2": 0.0}, "Al1": {"Vzz_1e21_V_per_m2": 1.84, "asymmetry": 0.0, "Vzz_axis": "along ⟨100⟩", "isotope": "27Al", "quadrupole_coupling_size_MHz": 6.53, "highest_NQR_line_MHz": 1.96}, "Al2": {"Vzz_1e21_V_per_m2": 0.09, "asymmetry": 0.0, "Vzz_axis": "along ⟨100⟩ (towards a neighbouring Pd)", "isotope": "27Al", "quadrupole_coupling_size_MHz": 0.311, "highest_NQR_line_MHz": 0.093}}}, "structure": {"cell": {"a": 8.934}, "sites": [["La", "8c", 0.25, 0.25, 0.25], ["Pd", "2a", 0, 0, 0], ["Al", "12d", 0.25, 0, 0.5], ["Al", "12e", 0.2942, 0, 0]], "relaxed_in": "r²SCAN", "starting_structure": "a guess, made by putting other elements into a known structure and scaling its cell"}, "ground_state": {"method": "r²SCAN", "program": "dft", "energy_above_hull_meV_per_atom": 79, "magnetic_order": "none"}, "notes_on_the_results": {"notes": ["By Löwdin's projections, Al1's p orbital along the axis of Vzz holds 0.61 electrons, and the two across it 0.72 each on average; Al2's p orbital along the axis of Vzz holds 0.70 electrons, and the two across it 0.67 each on average. These counts move charge from anions to cations, so they compare only between sites with like neighbours, and to about 0.03 electron. In our tests an imbalance of under 0.2 electron followed the gradient poorly.", "At La, a coarser mesh of k-points may change the gradient by up to a quarter, or by 0.04 × 10²¹ V/m² where it is small."]}, "run_times": {"this_property": ["r²SCAN single point with electric field gradients (17 atoms, 500 k-points): 6 s on 16 vCPUs (AMD EPYC).", "r²SCAN single point with electric field gradients (17 atoms, 7×7×7 k-mesh): 12 s on 4 vCPUs (AMD EPYC).", "r²SCAN single point (17 atoms, 7×7×7 k-mesh): 16 s on 4 vCPUs (AMD EPYC).", "Together these used 3.5 vCPU-minutes."]}}